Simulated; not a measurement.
{"formula": "C16H28N2NiO10S4", "space_group": "P-1", "property": "relaxed structure and formation energy", "method": {"name": "r²SCAN+rVV10", "program": "dft", "known_error": "On molecular and organic crystals with hydrogen in our tests, none with a Hubbard U, it put 14 formation energies 0.1 eV per atom below their measured enthalpies, and made volumes 5% too small, on average. Its competing phases and elements may have used any of our builds. Put on one zero, their energies agreed within 0.13 meV per atom in nine of ten, but about one magnetic run in fifty ended in another state."}, "notes": ["The hull is built from a list of measured and predicted phases of these elements, in the same method. Most of those were relaxed by a learned potential and then loosely by DFT, which in a few left the potential's cell as it was.", "In our tests the cohesive energies of 22 transition metals missed by 0.4 eV per atom on average, and a compound carries its elements' errors in proportion.", "The formation energy leaves out zero-point energy, which matters with so much hydrogen, and in our tests those of compounds rich in N–H bonds lay 0.06 to 0.19 eV per atom below their measured enthalpies.", "The cohesive energy is relative to free atoms, and not to free molecules.", "An organic compound can lie far above the hull and still keep, since its bonds change only over high barriers.", "The groups are judged by their atoms' distances, and leave out bonds to metals.", "A label such as H1 counts that element's sites, in the structure's order.", "The formation energy is relative to N₂ molecules, H₂ molecules, ferromagnetic fcc Ni, graphite, O₂ molecules and orthorhombic S₈.", "Our list of phases has no other structure of this formula, so none was compared."], "caution": "Some of these results are doubtful; see the notes after them.", "values": {"formation_energy_eV_per_atom": -0.484, "energy_above_hull_meV_per_atom": 133, "cohesive_energy_eV_per_atom": 4.49, "band_gap_eV": 0.97, "gap_is_direct": false, "least_direct_gap_eV": 1.03, "density_g_per_cm3": 1.75, "volume_Å3_per_atom": 9.28, "magnetic_order": "none", "covalent_groups_of_non_metals_per_formula_unit": {"C6H12NO2": 2, "H2O": 2, "C2O2S2": 2}, "dimensions_of_bonding": 0, "is_polar": false, "nearest_neighbours_Å": {"H–O": 0.97, "N–H": 1.04, "H–C": 1.09, "C–O": 1.22, "C–S": 1.71, "Ni–S": 2.16}, "neighbours": {"N": "2 H at 1.04 Å (106° apart) and 2 C at 1.49 Å (C–N–C 113°)", "H1, H2, H4, H5, H6, H7, H12, H13 and H14": "1 C at 1.09 to 1.10 Å", "H3 and H8": "1 O at 0.97 to 0.98 Å, facing 1 O at 1.84 to 1.88 Å (O–H···O 159 to 161°)", "H9": "1 N at 1.04 Å, facing 1 O at 1.74 Å (N–H···O 175°)", "H10": "1 N at 1.04 Å, facing 1 O at 1.89 Å (N–H···O 158°)", "H11": "1 O at 1.02 Å, facing 1 O at 1.56 Å (O–H···O 170°)", "Ni": "4 S at 2.16 Å [NiS₄ square]", "C1 and C3": "2 H at 1.09 to 1.10 Å (106 to 107° apart) and 2 C at 1.51 to 1.54 Å (C–C–C 109 to 110°)", "C2 and C8": "2 H at 1.09 Å (109° apart), 1 N at 1.49 Å and 1 C at 1.51 to 1.52 Å (N–C–C 110°)", "C4 and C6": "1 O at 1.23 to 1.24 Å, 1 C at 1.53 Å and 1 S at 1.71 to 1.72 Å", "C5": "1 H at 1.10 Å and 3 C (1 at 1.51, 1 at 1.52 and 1 at 1.54 Å)", "C7": "2 O at 1.22 and 1.31 Å (124° apart) and 1 C at 1.51 Å", "O1": "2 H at 0.97 and 0.98 Å (109° apart)", "O2, O3 and O4": "1 C at 1.22 to 1.24 Å", "O5": "1 H at 1.02 Å and 1 C at 1.31 Å", "S1 and S2": "1 C at 1.71 to 1.72 Å and 1 Ni at 2.16 Å (C–S–Ni 106 to 107°)"}, "lowest_mixture_of_other_formulas": [{"formula": "H2O", "space_group": "R-3", "share_of_atoms": 0.492, "formation_energy_eV_per_atom": -1.067, "structure_is_from": "the Materials Project"}, {"formula": "C", "share_of_atoms": 0.262}, {"formula": "(NH4)2S", "space_group": "Fm-3m", "share_of_atoms": 0.135, "formation_energy_eV_per_atom": -0.377, "structure_is_from": "OQMD"}, {"formula": "(NH4)2S5", "space_group": "P2_1/c", "share_of_atoms": 0.061, "formation_energy_eV_per_atom": -0.3, "structure_is_from": "the Materials Project"}, {"formula": "NiS2", "space_group": "Pa-3", "share_of_atoms": 0.049, "formation_energy_eV_per_atom": -0.46, "structure_is_from": "the Materials Project"}], "energy_above_that_mixture_meV_per_atom": 133}, "structure": {"cell": {"a": 5.994, "b": 8.304, "c": 12.509, "alpha": 104.06, "beta": 95.77, "gamma": 107.36}, "sites": [["N", "2i", 0.2689, 0.3676, 0.817], ["H", "2i", -0.0112, 0.0568, 0.6724], ["H", "2i", -0.0046, 0.438, 0.7461], ["H", "2i", 0.0092, 0.66, 0.6454], ["H", "2i", 0.0929, 0.7198, 0.1792], ["H", "2i", 0.0966, 0.1335, 0.4963], ["H", "2i", 0.1024, 0.3498, 0.5559], ["H", "2i", 0.2211, 0.8665, 0.3867], ["H", "2i", 0.2146, 0.827, 0.7273], ["H", "2i", 0.306, 0.4666, 0.8924], ["H", "2i", 0.2984, 0.2613, 0.8379], ["H", "2i", 0.3468, 0.7429, 0.5815], ["H", "2i", 0.3809, 0.54, 0.2073], ["H", "2i", 0.414, 0.1671, 0.6496], ["H", "2i", 0.4214, 0.5484, 0.7316], ["Ni", "1a", 0, 0, 0], ["C", "2i", 0.0351, 0.8268, 0.3469], ["C", "2i", 0.017, 0.3191, 0.7613], ["C", "2i", 0.1303, 0.235, 0.5754], ["C", "2i", 0.3036, 0.7607, 0.0247], ["C", "2i", 0.3895, 0.286, 0.6342], ["C", "2i", 0.4303, 0.9316, 0.1188], ["C", "2i", 0.4373, 0.6564, 0.4401], ["C", "2i", 0.4414, 0.4281, 0.7451], ["O", "2i", 0.1804, 0.7167, 0.6685], ["O", "2i", 0.2827, 0.5116, 0.4145], ["O", "2i", 0.3898, 0.6416, 0.0143], ["O", "2i", 0.3836, 0.0559, 0.8216], ["O", "2i", 0.4693, 0.7806, 0.5339], ["S", "2i", 0.0438, 0.7456, 0.9448], ["S", "2i", 0.2998, 0.0911, 0.1366]], "relaxed_in": "r²SCAN+rVV10", "before_relaxation": {"source": "a measured one from the Crystallography Open Database", "space_group": "P-1", "cell": {"a": 6.126, "b": 8.403, "c": 12.783, "alpha": 104.6, "beta": 95.44, "gamma": 106.73}, "sites": [["N", "2i", 0.2887, 0.3708, 0.8188], ["H", "2i", 0.011, 0.069, 0.6747], ["H", "2i", 0.021, 0.428, 0.7504], ["H", "2i", 0.045, 0.673, 0.656], ["H", "2i", 0.049, 0.716, 0.1879], ["H", "2i", 0.131, 0.139, 0.5161], ["H", "2i", 0.134, 0.335, 0.5667], ["H", "2i", 0.163, 0.861, 0.371], ["H", "2i", 0.21, 0.808, 0.718], ["H", "2i", 0.314, 0.464, 0.887], ["H", "2i", 0.322, 0.278, 0.835], ["H", "2i", 0.373, 0.745, 0.564], ["H", "2i", 0.395, 0.541, 0.212], ["H", "2i", 0.432, 0.185, 0.656], ["H", "2i", 0.435, 0.533, 0.7319], ["Ni", "1a", 0, 0, 0], ["C", "2i", 0.0057, 0.8262, 0.3415], ["C", "2i", 0.0412, 0.3175, 0.7649], ["C", "2i", 0.1541, 0.2328, 0.5817], ["C", "2i", 0.2963, 0.7604, 0.0233], ["C", "2i", 0.4076, 0.288, 0.6385], ["C", "2i", 0.4176, 0.9292, 0.1171], ["C", "2i", 0.4253, 0.6564, 0.4345], ["C", "2i", 0.4541, 0.4307, 0.7467], ["O", "2i", 0.1772, 0.7247, 0.6639], ["O", "2i", 0.2745, 0.516, 0.41], ["O", "2i", 0.3811, 0.6427, 0.0137], ["O", "2i", 0.4052, 0.0618, 0.8239], ["O", "2i", 0.4584, 0.7795, 0.5271], ["S", "2i", 0.0476, 0.7472, 0.9425], ["S", "2i", 0.2937, 0.0904, 0.1348]]}}, "measured": ["Measured at 173 K: a = 6.126 Å, b = 8.403 Å, c = 12.783 Å, α = 104.60°, β = 95.44° and γ = 106.73° (Adams et al., Dalton transactions, 2006; COD 7007382). The relaxed volume is 5.6% smaller. In the measured cell, the relaxed fractional coordinates put every atom but H within 0.19 Å of its measured place, and every H within 0.38 Å. A measured place of H is often rough, above all where it was found with X-rays, which hardly see H and put it too near the atom that it is bonded to."], "notes_on_the_results": {"notes": ["DFT reaches this structure both by itself and after a learned potential has taken the relaxation's first steps. No distortion of lower symmetry was looked for, except any that an order of spins or orbitals brings, so the crystal may be unstable against one.", "Its volume ends 6% smaller than in the measured structure from which it began. The calculation leaves out thermal and zero-point expansion.", "The strongest bonds, judged by their lengths, form separate C₆H₁₂O₂N, NiC₄O₄S₄ and H₂O groups, and the shortest contact between those is H–O at 1.56 Å. Between atoms other than H it is O–O at 2.57 Å.", "No moments survive from a start with parallel spins.", "Other spin states of Ni were relaxed from the one that is given, of a net 0 μB per Ni, with any net moment held. They kept its symmetry, so another distortion could lower them. The state of 2 μB lies 980 meV per Ni higher.", "The band gap is indirect, from Γ to the zone-boundary point k = (0.5, −0.5, 0.5). The least direct gap lies at the zone-boundary point k = (0.5, −0.5, 0). Here k is in the reciprocal axes of the conventional cell.", "In our tests on crystals of molecules, so narrow a gap in r²SCAN+rVV10 was typically 40 to 50% narrower than HSE06's."]}, "run_times": {"relaxation_and_ground_state": ["The learned potential PET-OMat, first guess at the structure, which DFT may not use (61 atoms): 47 s on 4 vCPUs (AMD EPYC).", "r²SCAN+rVV10 single point, 3 runs (61 atoms, spin-polarised): from 17 s (24 k-points) to 66 s (80 k-points) on 16 vCPUs (AMD EPYC), summing to 1.7 min.", "r²SCAN+rVV10 relaxation, 6 runs (61 atoms): from 12 s (40 k-points, 2 steps) to 3.1 min (40 k-points, spin-polarised, 18 steps) on 16 vCPUs (AMD EPYC), summing to 5.5 min.", "r²SCAN+rVV10 single point with band energies, 3 runs (61 atoms, 48 k-points): from 14 s (bands at 30 k-points) to 32 s (bands at 141 k-points) on 16 vCPUs (AMD EPYC), summing to 67 s.", "Together these used 2.3 vCPU-hours."]}}